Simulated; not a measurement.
{"step": "W(CH3)(CH)* → W(CH3)* + CH*", "face": "W(110)", "about": "Part of a network of reactions for the thermal atomic layer deposition of W on itself. The slab was cut from the crystal at rev-vdW-DF2's lattice (a = 3.172 Å), and is 6.7 Å thick, with its lowest 50% of atoms held. In rev-vdW-DF2's tests of this slab with Cl, CO and an adatom, a finer k-mesh than the energies' moved an energy of adsorption by up to 0.04 eV (2.1%), a wider cell (where the site was the same) by 0.010 eV (0.5%), and more held layers by 0.02 eV (0.8%), where the percentages are of those energies' mean size.", "method": "Plane-wave PAW DFT in our DFT code. rev-vdW-DF2 made the structures and vibrations, from starts that learned potentials proposed, and r²SCAN+rVV10, optB88-vdW and RPBE are single points on those structures. optB88-vdW is close kin to rev-vdW-DF2, so their agreement shows little, and RPBE has no dispersion, so it binds large fragments too weakly. A star marks what is adsorbed. Each fragment is alone in its cell on a clean face, where a film that grows is crowded and rough. Energies are electronic, with no zero-point energy unless they say so. The slab is W64, with its lowest 32 atoms held, in a cell of 1.14 nm² by 25 Å, with a dipole correction. Its k-mesh is 3×3 for structures and 3×3 for energies, which are extrapolated from a Gaussian smearing of 0.2 eV. Each energy had a search for lower electronic states. rev-vdW-DF2's also tested for a magnet, and the other methods have spin only where it found one. Wavenumbers are with the slab held still, so by the reduced mass the stretch of a bond to one of its atoms is too low, by up to about half where that atom is much the lighter. Reactants and products are each at their lowest found, and apart, from runs that aren't among those timed here. Atoms count as bonded within 1.22 times the sum of their covalent radii plus 0.1 Å, and hollows of different stacking aren't told apart.", "search": "The learned potential PET-MAD began 18 scans and 40 guesses with the bonds half made, and refined the lowest, which it also tried at 24 other places. Another learned potential climbed from 32 copies of the lowest tops. DFT tried 4 of the lowest paths, and a lower one may exist. Moves between sites and conformers are taken to be faster than the step. One calculator jumped between all these structures, which is the likely cause of any warning on its trajectory's energy.", "known_errors": ["Against 15 barriers of small molecules on Ru, Rh, Ir and NiAl, derived from measurements (three are those of functionals that match molecular beams, one of them RPBE), the mean absolute error was 0.41 eV (46% of the mean size) in rev-vdW-DF2, 0.50 (55%) in r²SCAN+rVV10, 0.35 (39%) in optB88-vdW and 0.16 (18%) in RPBE. On average rev-vdW-DF2 put the 7 from the gas 0.56 eV (77%) too low, the 5 splittings on the surface 0.29 eV (31%) too low and the 3 recombinations 0.28 eV (22%) too high. In rev-vdW-DF2, 29 differences between them of over 0.2 eV (0.87 on average) were 58% off, and 86% had the right sign. So rev-vdW-DF2 missed our pass mark (0.2 eV and 25%, with differences under 50% off and 85% right in sign). RPBE met it. Trends between faces are barely tested. No measured case had a halogen, a precursor or a large ligand, or was on Mo or a silicide.", "In all 26 whole reactions that were checked against tabulated enthalpies (of metal halides, carbonyls and RuO₄), all four methods put the way from the gaseous precursor to the film too far uphill, by a mean 1.6 to 1.9 eV a molecule (47% to 57% of the mean size). Their spread doesn't show this error, and how it's shared among the steps is unknown.", "A random 162 steps were searched again on PET-MAD alone, about three times as hard and from another seed. In rev-vdW-DF2 its top was over 0.1 eV lower (about 14% of a typical barrier) in 24, and that much higher in 11. Only 10 of the lower ones were converged saddles that lead to the products, and those were at most 0.5 eV lower.", "As a test of the program alone, VASP made r²SCAN+rVV10 single points on the same structures for 1099 steps of smaller fragments without spin. Its barriers differed from our DFT code's by a mean 0.004 eV (0.6% of their mean size), and by at most 0.03."], "outcome": "The top is a saddle that was converged on DFT's forces, with a negative curvature along its mode. DFT relaxations from its two sides gave the structures before and after it. Those could stop at 0.05 eV/Å, so either may be a shelf and no true minimum.", "top_above_the_reactants_eV": {"rev-vdW-DF2": 0.92, "r²SCAN+rVV10": 0.92, "optB88-vdW": 0.8, "RPBE": 0.6, "range": "0.32 eV, 40% of their mean size (0.12 eV without RPBE)"}, "reaction_energy_eV": {"rev-vdW-DF2": 0.15, "r²SCAN+rVV10": 0.06, "optB88-vdW": 0.07, "RPBE": -0.18, "range": "0.33 eV, 287% of their mean size (0.09 eV without RPBE)", "signs": "differ, but only by RPBE's"}, "rates": {"about": "By transition-state theory, at kT/h over the highest in free energy of the top and the two sides, with no tunnelling, diffusion or count of equivalent paths. Where two fragments meet, a constant is per site, and is to be multiplied by both coverages. The adsorbate's atoms vibrate harmonically on a rigid slab, with imaginary modes and those under 50 cm⁻¹ raised to that, which understates the entropy of what is loosely bound.", "°C": [200, 300, 400], "forward": {"rev-vdW-DF2_zero_point_change_to_the_top_eV": 0.0, "rev-vdW-DF2_prefactor_over_the_top_at_300_°C_per_s": "2.1e+14", "log10_rate_constant_per_s": {"rev-vdW-DF2": [4.5, 6.3, 7.5], "r²SCAN+rVV10": [4.5, 6.2, 7.5], "optB88-vdW": [5.7, 7.3, 8.4], "RPBE": [7.9, 9.1, 9.9], "range": [3.4, 2.9, 2.4], "range_without_RPBE": [1.2, 1.1, 0.9]}}, "backward": {"rev-vdW-DF2_zero_point_change_to_the_top_eV": -0.01, "rev-vdW-DF2_prefactor_over_the_top_at_300_°C_per_s": "5.8e+12", "log10_rate_constant_per_s": {"rev-vdW-DF2": [4.7, 6.1, 7.1], "r²SCAN+rVV10": [3.7, 5.3, 6.4], "optB88-vdW": [5.1, 6.5, 7.4], "RPBE": [4.5, 6.0, 7.0], "range": [1.4, 1.2, 1.0], "range_without_RPBE": [1.4, 1.2, 1.0]}}}, "in_rev-vdW-DF2": {"apart": {"W(CH3)(CH)*": "W to 4 W; C to 1 W; H to 1 W; C to 3 W", "W(CH3)*": "W to 4 W", "CH*": "C to 4 W"}, "along_the_path": {"before": {"eV_against_the_top_on_the_structures_mesh": -0.77, "parting_W1–C6_Å": 2.11, "bonded": "W to 4 W; C to 3 W"}, "top": {"eV_against_the_top_on_the_structures_mesh": 0.0, "parting_W1–C6_Å": 4.16, "bonded": "W to 4 W; C to 2 W"}, "after": {"eV_against_the_top_on_the_structures_mesh": -0.72, "parting_W1–C6_Å": 5.52, "bonded": "W to 4 W; C to 4 W"}}, "at_the_top": {"bonds_to_the_slab_Å": {"W1–W(s)": [2.51, 2.52, 2.77, 2.83], "C6–W(s)": [2.01, 2.04]}, "own_bonds_Å": {"W1–C2": 2.13, "C2–H3": 1.1, "C2–H4": 1.1, "C2–H5": 1.11, "C6–H7": 1.1}, "bader_charge_e": -0.93, "bader_charges_e": {"W1": 0.36, "C2": -0.46, "H3": 0.01, "H4": 0.01, "H5": 0.01, "C6": -0.95, "H7": 0.08}, "work_function_eV": {"clean": 5.02, "with_it": 4.84}, "d_band_centre_of_the_bonded_atoms_when_clean_eV": 0.0, "largest_move_of_a_slab_atom_Å": 0.14, "wavenumbers_cm-1": "154i 8i 47 50 107 132 165 419 442 469 499 593 648 687 1099 1350 1353 2888 2969 2977 3024", "structure_Å": "W1 0.00 0.00 1.87; C2 -0.07 -0.12 4.00; H3 0.05 -1.17 4.32; H4 0.72 0.49 4.47; H5 -1.05 0.24 4.36; C6 1.42 -3.89 1.51; H7 1.39 -3.88 2.60; W(s) -0.93 -1.36 -0.02; W(s) -1.74 1.26 0.11; W(s) 1.83 -1.25 0.12; W(s) 1.01 1.33 -0.01; W(s) -0.01 -3.93 0.06; W(s) 2.84 -3.87 0.08"}}, "run_times": ["a search for a fragment's poses with the learned potential PET-MAD (71 atoms): 352 s on 16 vCPUs (AMD EPYC).", "a search for a step's saddles with the learned potential PET-MAD (71 atoms): 705 s on 16 vCPUs (Intel Xeon).", "rev-vdW-DF2 search for a saddle and its ends in our DFT code, with the learned potential PET-MAD choosing the steps, 2 runs (71 atoms): 1,736 to 4,359 s each on 16 vCPUs (AMD EPYC, Intel Xeon).", "rev-vdW-DF2 relaxation of a slab in our DFT code (64 atoms): 78 s on 16 vCPUs (Intel Xeon).", "rev-vdW-DF2 single point on a slab in our DFT code, with a search for lower electronic states, 3 runs (64 to 71 atoms): 122 to 597 s each on 16 vCPUs (AMD EPYC, Intel Xeon).", "r²SCAN+rVV10 single point on a slab in our DFT code, with a search for lower electronic states, 2 runs (64 to 71 atoms): 151 to 329 s each on 16 vCPUs (AMD EPYC, Intel Xeon).", "optB88-vdW single point on a slab in our DFT code, with a search for lower electronic states, 2 runs (64 to 71 atoms): 45 to 116 s each on 16 vCPUs (AMD EPYC, Intel Xeon).", "RPBE single point on a slab in our DFT code, with a search for lower electronic states, 2 runs (64 to 71 atoms): 29 to 117 s each on 16 vCPUs (AMD EPYC, Intel Xeon).", "searches for saddles and their ends with a learned potential, and not DFT (71 atoms): 37 s on one shared H100.", "rev-vdW-DF2 force constants of an adsorbate by finite differences in our DFT code, 2 runs (71 atoms): 737 to 979 s each on 16 vCPUs (AMD EPYC, Intel Xeon)."]}